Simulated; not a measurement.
{"formula": "Hf4TaFe5", "space_group": "P4/mmm", "property": "plasma frequency and Fermi velocity", "method": {"name": "r²SCAN", "program": "The DFT code and BoltzTraP2 26.3.1", "known_error": "In our tests on 28 metals, its plasma frequencies missed the measured ones by 13% in the median and were mostly too high, most of all in the magnets Fe and FeSn, at 1.7 and 2.6 times the measured."}, "notes": ["BoltzTraP2 interpolated the bands from 2134 irreducible k-points. The sums over the Fermi surface are at 300 K, without spin–orbit coupling, averaged over magnetic domains. The plasma frequency is Drude's, unscreened. All electrons are taken to have one mean free path λ, which isn't calculated. Correlations that make electrons heavier are left out.", "These are the figures of the magnetic order that is given, and can change much with that order.", "The remaining notes are on the crystal's structure and ground state.", "r²SCAN puts the magnetic metals Cr, Fe and Co too low in energy beside many of their compounds, so one that has been made can seem unstable, most of all where that element is among its competing phases.", "r²SCAN can give a metal moments that are too large, or that the real one lacks, and can choose the wrong order."], "caution": "The crystal's structure or ground state is in some doubt; see the notes after the results.", "structure": {"cell": {"a": 3.11, "c": 15.724}, "sites": [["Hf", "2g", 0, 0, 0.1992], ["Hf", "2g", 0, 0, 0.3996], ["Ta", "1a", 0, 0, 0], ["Fe", "1d", 0.5, 0.5, 0.5], ["Fe", "2h", 0.5, 0.5, 0.0933], ["Fe", "2h", 0.5, 0.5, 0.2978]], "relaxed_in": "r²SCAN", "starting_structure": "a calculated one from the Alexandria database"}, "values": {"plasma_frequency_eV": 3.28, "rms_fermi_velocity_1e5_m_per_s": 3.89, "resistivity_times_mean_free_path_1e-16_ohm_m2": 19.1, "lowest_plasma_frequency_eV": 3.25, "highest_plasma_frequency_eV": 3.34, "resistivity_times_mean_free_path_along_best_axis_1e-16_ohm_m2": 18.5, "resistivity_times_mean_free_path_along_worst_axis_1e-16_ohm_m2": 19.4}, "ground_state": {"method": "r²SCAN", "program": "dft", "energy_above_hull_meV_per_atom": 77, "magnetic_order": "antiferromagnetic"}, "notes_on_the_results": {"notes": ["The plasma frequency is 3.25 eV in the ab plane and 3.34 along c, with a root mean square of 3.28. On their own k-mesh, these sums have 0.41 states per eV and atom at the Fermi level.", "The resistivity times λ is 19.4 × 10⁻¹⁶ Ω m² in the ab plane and 18.5 along c, with a harmonic mean of 19.1.", "The remaining notes are on the crystal's structure and ground state.", "In its magnetic order, a distortion strains the crystal by up to 0.8%, which is averaged out in the structure that is given."]}, "run_times": {"this_property": ["r²SCAN single point with band energies, 18 runs (20 atoms, 288 k-points, spin-polarised): from 98 s (bands at 66 k-points) to 3.8 min (bands at 320 k-points) on 16 vCPUs (AMD EPYC), summing to 50 min.", "BoltzTraP2, band interpolation and Boltzmann transport, 5 runs (20 atoms): from 7 s (30 bands, 66 irreducible k-points) to 44 s (32 bands, 2,134 irreducible k-points) on 4 vCPUs (AMD EPYC), summing to 79 s.", "Together these used 14 vCPU-hours."]}}